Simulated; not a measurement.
{"formula": "BaYPd2As2", "space_group": "P-3m1", "property": "Bader charges", "method": {"name": "r²SCAN, with Bader's analysis of the density", "program": "our DFT code", "known_error": "In our tests on over 100 crystals, our DFT code's and VASP's mean charges of an element differed by 0.01 e in the median, and by about 0.3 e at most, in perchlorates, where our DFT code's match a calculation with all the electrons."}, "notes": ["A Bader charge is not an oxidation state: in a salt it's usually smaller, and in an alloy it also counts how the atoms share the space.", "Our own script averages the atoms' charges, and gives any maximum of the density on a bond between two like atoms of a non-metal or metalloid to those atoms.", "Electrons between the atoms, as in an electride, count as an atom's unless the density has a maximum there."], "values": {"mean_charges_e": {"Ba": 1.31, "Y": 1.85, "Pd": -0.65, "As": -0.93}, "mean_basin_volumes_Å3": {"Ba": 26.7, "Y": 15.2, "Pd": 22.7, "As": 25.4}}, "structure": {"cell": {"a": 4.329, "c": 8.512}, "sites": [["Ba", "1a", 0, 0, 0], ["Y", "1b", 0, 0, 0.5], ["Pd", "2d", "1/3", "2/3", 0.2851], ["As", "2d", "1/3", "2/3", 0.7202]], "relaxed_in": "r²SCAN", "starting_structure": "a calculated one from the Alexandria database"}, "ground_state": {"method": "r²SCAN", "program": "our DFT code", "energy_above_hull_meV_per_atom": 0, "magnetic_order": "none"}, "run_times": {"this_property": ["Our DFT code, r²SCAN single point with Bader charges (6 atoms, 882 k-points): 19 s on 4 vCPUs (AMD EPYC)."]}}